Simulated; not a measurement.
{"reaction": "MoOBr4 + SiH4 → Mo(O)HBr3 + SiH3Br", "what": "Exchange of Br in tetrabromooxomolybdenum with SiH4, giving the hydride and SiH3–Br, in the gas", "about": "Each species is calculated as one uncharged molecule in vacuum, in its lowest form found, whatever its form in a real solid, liquid or vapour. Molecules are chosen to fill series, and some have never been made.", "series": ["Exchange of X in Mo(O)X4 with SiH4, giving the hydride and SiH3–X, in the gas", "Exchange of Br in MoOBr4 with a co-reactant, in the gas"], "method": {"program": "The DFT code, in Gaussian basis sets, with all electrons and scalar relativity (X2C).", "structures": "Shapes, conformers and spins were searched with the learned potential OrbMol-v2. The lowest few of each spin were then relaxed in PBE0-D3(BJ), which also gave the harmonic vibrations. That used x2c-TZVPPall on C and H, and the energies' basis on other atoms.", "energies": "Single points on those structures, each with a search for lower electronic states, in x2c-TZVPPall (quadruple zeta from K on) with added diffuse functions, and with no counterpoise correction. Open shells are unrestricted, and so is a singlet where that lowers it. Each species has the spin that is lowest in ωB97M-V, which is the main method. ωB97M(2) is a double hybrid.", "CCSD(T)": "On restricted Hartree–Fock orbitals, in x2c-TZVPPall, plus MP2's change on going to x2c-QZVPPall with added diffuse functions. Hf to Hg instead have cc-pwCVTZ-PP and cc-pwCVQZ-PP, with core potentials. The valence is correlated, with any shells just under it, and the rest is frozen. It isn't extrapolated to a complete basis.", "thermal_terms": "An ideal gas at 1 bar, of rigid rotors with PBE0-D3(BJ)'s unscaled harmonic vibrations. The entropy of modes under about 100 cm⁻¹ is damped by Grimme's formula. Only one conformer counts, so entropies and free energies of floppy molecules are rough. All the methods share these terms, and the spin–orbit shift.", "charges_and_bond_orders": "Intrinsic charges and spin populations come from the DFT code's own form of intrinsic atomic orbitals, and bond orders are Wiberg–Mayer indices in similar orbitals.", "spin_orbit_coupling": "Its shift is that of self-consistent two-component PBE0, in a triple-zeta basis with spin–orbit core potentials on heavy atoms. A light degenerate radical has its first-order lowering instead, and a free F, Cl or Br atom has its hydride's shift plus that lowering (an atom's from the DFT code's built-in PBE atom)."}, "check_against_measurements": "This reaction counts as unchecked, as the check had too few cases like it. On 30 measured exchange enthalpies (nearly all the mean, per ligand, of replacing all of a centre's halides, methyls or hydrides with HF or water), ωB97M-V is off by a mean of 5 kJ/mol (11%), and passes the marks that were set beforehand.", "check_of_the_search": "Of 139 random reactions that were searched again, with 2.5 times the effort and other random starts, 0 of 263 species and 2 of 32 saddles came out over 4 kJ/mol lower. The largest fall in a barrier was 41 kJ/mol (13%). The reaction enthalpies moved by a mean of 0.1 kJ/mol (0.04%). That leaves out 1 whose repeat hadn't ended.", "products_less_reactants": {"enthalpy_at_298_K_kJ_per_mol": {"ωB97M-V": -46.3, "PBE0-D3(BJ)": -31.4, "r²SCAN-D4": -17.5, "ωB97M(2)": -24.3, "CCSD(T)": -36.4}, "agreement": "The 5 values agree on its sign. They span 29 kJ/mol, or 62% of ωB97M-V's.", "its_parts_kJ_per_mol": {"ωB97M-V electronic energy": -48.3, "spin–orbit shift": 0.7, "PBE0-D3(BJ) zero-point energy": 4.5, "heating to 298 K": -3.2}, "PBE0-D3(BJ)_entropy_at_298_K_J_per_mol_K": 31, "ωB97M-V_Gibbs_energy_at_1_bar_kJ_per_mol": {"298 K": -55, "500 K": -62, "700 K": -68}, "D3(BJ)_dispersion's_part_of_PBE0's_value_kJ_per_mol": 5.3}, "barrier": {"path": "One step, in the reactant's spin, in which one molecule of silane passes a hydrogen to the centre and takes the ligand, through a four-membered ring. No other mechanism was searched, and one may be faster.", "search": "It's the lowest found in 16 tries with the learned potential OrbMol-v2, refined in PBE0-D3(BJ). It was followed downhill to both sides in PBE0-D3(BJ) too.", "check_against_measurements": "This kind of step is unchecked, as the check had no such case. A check on 9 measured activation energies (of β-hydride elimination from alkyls of B, Al and Ga, and of the decay of SiH4, Si2H6 and GeH4) missed its marks, as only 5 gave a saddle in PBE0. With ωB97M-V added for such saddles, 9 of the same cases give one, and ωB97M-V is off by a mean of 10 kJ/mol (6.3%), and most on Si2H6, whose saddle lies under its products. Its changes between like molecules are 83% off, and too few are clear for a verdict.", "from_the_separate_reactants_to_the_saddle_without_tunnelling": {"enthalpy_at_298_K_kJ_per_mol": {"ωB97M-V": 82.6, "PBE0-D3(BJ)": 73.7, "r²SCAN-D4": 85.5, "ωB97M(2)": 82.0, "CCSD(T)": 78.3}, "agreement": "The 5 values agree on its sign. They span 12 kJ/mol, or 14% of ωB97M-V's.", "its_parts_kJ_per_mol": {"ωB97M-V electronic energy": 79.7, "spin–orbit shift": 0.1, "PBE0-D3(BJ) zero-point energy": 6.2, "heating to 298 K": -3.4}, "PBE0-D3(BJ)_entropy_at_298_K_J_per_mol_K": -141, "ωB97M-V_Gibbs_energy_at_1_bar_kJ_per_mol": {"298 K": 125, "500 K": 154, "700 K": 184}, "D3(BJ)_dispersion's_part_of_PBE0's_value_kJ_per_mol": -19.0}, "saddle_in_PBE0-D3(BJ)": {"imaginary_wavenumber_cm⁻¹": 104, "breaking": [{"bond": "Si–H", "length_Å": 1.649, "order": 0.42}, {"bond": "Mo–Br", "length_Å": 2.669, "order": 0.56}], "forming": [{"bond": "Mo–H", "length_Å": 1.766, "order": 0.41}, {"bond": "Br–Si", "length_Å": 2.662, "order": 0.33}], "moving_hydrogen's_intrinsic_charge_e": -0.1, "centre's_intrinsic_charge_e": 1.21, "atoms_Å": "Mo 0.000 0.000 0.000; O -0.713 -1.120 -0.981; Br 2.404 -0.229 -0.235; Br 0.079 1.702 -1.762; Br -0.967 1.867 1.363; Br 0.651 -1.513 2.101; Si -1.925 -1.865 1.526; H -1.303 -0.391 1.127; H -3.119 -1.427 0.748; H -2.222 -1.780 2.967; H -1.496 -3.170 0.999"}}, "rates": {"method": "Transition-state theory for this one path, with no tunnelling or recrossing, for a free precursor molecule in 100 Pa of the co-reactant. It's capped where the step or its reverse would outrun the collisions of hard spheres 5 Å across. It's the forward rate alone, in the high-pressure limit, so a small molecule at a reactor's pressure can be far slower, and a surface far faster. The rates aren't checked against measurements, and an error of 10 kJ/mol changes one 8-fold at 300 °C. The methods share their entropies, whose error can be tenfold too, and isn't in the spread.", "200 °C": {"log10_of_the_rate_per_s": {"ωB97M-V": -6.6, "PBE0-D3(BJ)": -5.6, "r²SCAN-D4": -6.9, "ωB97M(2)": -6.5, "CCSD(T)": -6.1}, "spread_across_methods_in_powers_of_ten": 1.3, "in_ωB97M-V": {"set_by": "the saddle", "ΔH_kJ_per_mol": 83, "log10_of_the_prefactor_of_exp(−ΔH/RT)_per_s": 2.6}}, "300 °C": {"log10_of_the_rate_per_s": {"ωB97M-V": -5.0, "PBE0-D3(BJ)": -4.2, "r²SCAN-D4": -5.2, "ωB97M(2)": -4.9, "CCSD(T)": -4.6}, "spread_across_methods_in_powers_of_ten": 1.1, "in_ωB97M-V": {"set_by": "the saddle", "ΔH_kJ_per_mol": 84, "log10_of_the_prefactor_of_exp(−ΔH/RT)_per_s": 2.7}}, "400 °C": {"log10_of_the_rate_per_s": {"ωB97M-V": -3.8, "PBE0-D3(BJ)": -3.1, "r²SCAN-D4": -4.0, "ωB97M(2)": -3.8, "CCSD(T)": -3.5}, "spread_across_methods_in_powers_of_ten": 0.9, "in_ωB97M-V": {"set_by": "the saddle", "ΔH_kJ_per_mol": 84, "log10_of_the_prefactor_of_exp(−ΔH/RT)_per_s": 2.7}}}, "species": [{"species": "MoOBr4", "name": "tetrabromooxomolybdenum", "formula": "Br4MoO", "spin": "singlet", "starts_relaxed": {"by the learned potential": 16, "by DFT, until clearly higher": 3}, "in_PBE0-D3(BJ)": {"bonds_to_the_centre": [{"ligand": "O", "count": 1, "distances_Å": {"Mo–O": 1.633}, "bond_order": 2.02, "relaxed_force_constant_N_per_m": 942, "ligand's_intrinsic_charge_e": -0.33}, {"ligand": "Br", "count": 4, "distances_Å": {"Mo–Br": 2.439}, "bond_order": 0.89, "relaxed_force_constant_N_per_m": 161, "ligand's_intrinsic_charge_e": -0.24}], "angles_degrees": {"Br–Mo–Br": [87, 152], "Br–Mo–O": [104]}, "centre's_charge_e": {"intrinsic": 1.3, "Bader": 2.18}, "dipole_moment_D": 0.3, "highest_filled_level_eV": -7.97, "orbital_gap_eV": 2.43, "zero_point_energy_kJ_per_mol": 18.4, "entropy_at_298_K_J_per_mol_K": 423, "strongest_harmonic_infrared_bands_[cm⁻¹,km/mol]": [[229, 10], [256, 1], [306, 281], [1089, 92]], "atoms_Å": "Mo 0.000 0.000 0.000; O -1.100 -0.859 -0.847; Br 2.135 -1.019 -0.592; Br 0.615 1.818 -1.506; Br -1.334 1.645 1.208; Br 0.180 -1.197 2.117"}}, {"species": "SiH4", "name": "silane", "formula": "H4Si", "smiles": "[SiH4]", "spin": "singlet"}, {"species": "Mo(O)HBr3", "name": "tribromohydridooxomolybdenum", "formula": "HBr3MoO", "spin": "singlet", "starts_relaxed": {"by the learned potential": 16, "by DFT, until clearly higher": 3}, "in_PBE0-D3(BJ)": {"bonds_to_the_centre": [{"ligand": "O", "count": 1, "distances_Å": {"Mo–O": 1.641}, "bond_order": 1.99, "relaxed_force_constant_N_per_m": 920, "ligand's_intrinsic_charge_e": -0.38}, {"ligand": "H", "count": 1, "distances_Å": {"Mo–H": 1.66}, "bond_order": 0.74, "relaxed_force_constant_N_per_m": 237, "ligand's_intrinsic_charge_e": -0.09}, {"ligand": "Br", "count": 3, "distances_Å": {"Mo–Br": 2.418}, "bond_order": 0.92, "relaxed_force_constant_N_per_m": 185, "ligand's_intrinsic_charge_e": -0.23}], "angles_degrees": {"Br–Mo–Br": [97, 140], "Br–Mo–H": [72, 135], "Br–Mo–O": [103, 118], "H–Mo–O": [107]}, "centre's_charge_e": {"intrinsic": 1.22, "Bader": 2.06}, "dipole_moment_D": 0.57, "highest_filled_level_eV": -8.01, "orbital_gap_eV": 3.27, "zero_point_energy_kJ_per_mol": 37.0, "entropy_at_298_K_J_per_mol_K": 395, "strongest_harmonic_infrared_bands_[cm⁻¹,km/mol]": [[284, 40], [303, 127], [658, 9], [1084, 123], [2046, 14]], "atoms_Å": "Mo 0.000 0.000 0.000; O 1.194 0.556 0.979; H 0.057 0.890 -1.401; Br -1.670 1.743 0.138; Br -1.385 -1.805 0.806; Br 1.211 -1.273 -1.662"}}, {"species": "SiH3Br", "name": "bromosilane", "formula": "H3BrSi", "spin": "singlet", "starts_relaxed": {"by the learned potential": 16, "by DFT, until clearly higher": 3}, "in_PBE0-D3(BJ)": {"bonds_to_the_centre": [{"ligand": "H", "count": 3, "distances_Å": {"Si–H": 1.48}, "bond_order": 0.94, "relaxed_force_constant_N_per_m": 290, "ligand's_intrinsic_charge_e": -0.11}, {"ligand": "Br", "count": 1, "distances_Å": {"Si–Br": 2.217}, "bond_order": 0.96, "relaxed_force_constant_N_per_m": 234, "ligand's_intrinsic_charge_e": -0.28}], "angles_degrees": {"Br–Si–H": [108], "H–Si–H": [111]}, "centre's_charge_e": {"intrinsic": 0.62, "Bader": 2.69}, "dipole_moment_D": 1.25, "highest_filled_level_eV": -8.46, "orbital_gap_eV": 7.8, "zero_point_energy_kJ_per_mol": 67.2, "entropy_at_298_K_J_per_mol_K": 263, "strongest_harmonic_infrared_bands_[cm⁻¹,km/mol]": [[428, 40], [921, 284], [942, 96], [2240, 58], [2255, 161]], "atoms_Å": "Si 0.000 0.000 0.000; H -0.192 -1.029 -1.046; H -1.290 0.641 0.340; H 0.618 -0.595 1.205; Br 1.367 1.556 -0.791"}}], "run_times": ["search over shapes, conformers and spins, with the learned potential OrbMol-v2, 4 runs (5 to 6 atoms): 10 to 25 s each on 4 vCPUs (AMD EPYC).", "PBE0-D3(BJ) relaxations and vibrations, in the DFT code (6 atoms): 777 s on 8 vCPUs (AMD EPYC).", "single points in four functionals, with PBE0's charges and bond orders, in the DFT code, 2 runs (6 to 11 atoms): 242 to 243 s each on 8 vCPUs (AMD EPYC).", "PBE0-D3(BJ) relaxations and vibrations, in the DFT code, 3 runs (5 to 6 atoms): 10 to 665 s each on 4 vCPUs (AMD EPYC).", "single points in four functionals, with PBE0's charges and bond orders, in the DFT code, 3 runs (5 to 6 atoms): 12 to 135 s each on 4 vCPUs (AMD EPYC).", "PBE0 single points without and with spin–orbit coupling, in the DFT code, 4 runs (5 to 6 atoms): 2 to 37 s each on 4 vCPUs (AMD EPYC).", "CCSD(T) in a triple-zeta basis, and MP2 in a quadruple-zeta one, in the DFT code, 2 runs (6 atoms): 71 to 155 s each on 16 vCPUs (AMD EPYC).", "CCSD(T) in a triple-zeta basis, and MP2 in a quadruple-zeta one, in the DFT code, 2 runs (5 atoms): 5 to 7 s each on 4 vCPUs (AMD EPYC).", "search for the saddle point, with the learned potential OrbMol-v2 (11 atoms): 126 s on 4 vCPUs (AMD EPYC).", "PBE0-D3(BJ) saddle search and vibrations, in the DFT code (11 atoms): 1,242 s on 8 vCPUs (AMD EPYC).", "PBE0 single points without and with spin–orbit coupling, in the DFT code (11 atoms): 24 s on 8 vCPUs (AMD EPYC).", "CCSD(T) in a triple-zeta basis, and MP2 in a quadruple-zeta one, in the DFT code (11 atoms): 21 s on one H200."]}